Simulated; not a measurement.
{"formula": "Mg2RuSi", "space_group": "P6_3/mmc", "property": "plasma frequency and Fermi velocity", "method": {"name": "r²SCAN", "program": "The DFT code and BoltzTraP2 26.3.1", "known_error": "In our tests on 28 metals, its plasma frequencies missed the measured ones by 13% in the median and were mostly too high, most of all in the magnets Fe and FeSn, at 1.7 and 2.6 times the measured."}, "notes": ["BoltzTraP2 interpolated the bands from 768 irreducible k-points. The sums over the Fermi surface are at 300 K, without spin–orbit coupling. The plasma frequency is Drude's, unscreened. All electrons are taken to have one mean free path λ, which isn't calculated. Correlations that make electrons heavier are left out."], "values": {"plasma_frequency_eV": 5.25, "rms_fermi_velocity_1e5_m_per_s": 5.55, "resistivity_times_mean_free_path_1e-16_ohm_m2": 11.4, "lowest_plasma_frequency_eV": 3.04, "highest_plasma_frequency_eV": 6.06, "resistivity_times_mean_free_path_along_best_axis_1e-16_ohm_m2": 9.58, "resistivity_times_mean_free_path_along_worst_axis_1e-16_ohm_m2": 18.1}, "structure": {"cell": {"a": 4.138, "c": 9.085}, "sites": [["Mg", "4f", "1/3", "2/3", 0.584], ["Ru", "2c", "1/3", "2/3", 0.25], ["Si", "2b", 0, 0, 0.25]], "relaxed_in": "r²SCAN", "starting_structure": "a calculated one from the Alexandria database"}, "ground_state": {"method": "r²SCAN", "program": "dft", "energy_above_hull_meV_per_atom": 45, "magnetic_order": "none"}, "notes_on_the_results": {"notes": ["The plasma frequency is 6.06 eV in the ab plane and 3.04 along c, with a root mean square of 5.25. On their own k-mesh, these sums have 0.58 states per eV and atom at the Fermi level.", "The resistivity times λ is 9.58 × 10⁻¹⁶ Ω m² in the ab plane and 18.1 along c, with a harmonic mean of 11.4."]}, "run_times": {"this_property": ["r²SCAN single point with band energies, 2 runs (8 atoms, 500 k-points): 10 s (bands at 48 k-points) and 13 s (bands at 150 k-points) on 4 vCPUs (AMD EPYC).", "r²SCAN single point with band energies, 5 runs (8 atoms, 500 k-points): from 7 s (bands at 320 k-points) to 11 s (bands at 768 k-points) on 16 vCPUs (AMD EPYC), summing to 44 s.", "BoltzTraP2, band interpolation and Boltzmann transport, 4 runs (8 atoms, 5 bands): from 7 s (48 irreducible k-points) to 11 s (768 irreducible k-points) on 4 vCPUs (Intel Xeon), summing to 39 s.", "Together these used 16 vCPU-minutes."]}}